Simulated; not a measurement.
{"formula": "CoSb2O6", "space_group": "P4_2/mnm", "property": "relaxed structure and ground state", "method": {"name": "vdW-DF2", "program": "VASP 6.6.1", "in_general": "The crystal is relaxed with density functional theory in VASP, a plane-wave PAW code, using vdW-DF2, a nonlocal van der Waals functional, with spin. DFT starts from a learned potential's guess (PET-MAD or PET-OMat) where that lies near the starting structure, and from the starting structure too where the guess goes far. A few collinear magnetic orders are tried wherever a moment survives, and the relaxation keeps the starting symmetry unless such an order lowers it. All this is at 0 K, for perfectly ordered crystals, without zero-point energy, spin–orbit coupling or a Hubbard U. VASP gives the energies, forces and stresses, and our own optimiser moves the atoms and the cell, with the stress corrected for the finite cutoff.", "caveats": ["This functional's exchange is a GGA's, which makes a magnetic insulator's gap far too narrow, or closes it. In our test rev-vdW-DF2 gave NiCl₂ 1.0 eV, where HSE06 gave 4.2.", "The ground state's runs didn't search the filling of the open d or f shell, so a state of lower energy, perhaps with a gap, may have been missed."]}, "notes": ["This functional's exchange is a GGA's, which makes a magnetic insulator's gap far too narrow, or closes it. In our test rev-vdW-DF2 gave NiCl₂ 1.0 eV, where HSE06 gave 4.2."], "structure": {"cell": {"a": 4.798, "c": 9.691}, "sites": [["Co", "2a", 0, 0, 0], ["Sb", "4e", 0, 0, 0.3324], ["O", "4f", 0.3064, 0.3064, 0], ["O", "8j", 0.3048, 0.3048, 0.3305]], "relaxed_in": "vdW-DF2", "starting_structure": "a measured one from the Crystallography Open Database", "before_relaxation": {"space_group": "P4_2/mnm", "cell": {"a": 4.65, "c": 9.276}, "sites": [["Co", "2a", 0, 0, 0], ["Sb", "4e", 0, 0, 0.3358], ["O", "4f", 0.3082, 0.3082, 0], ["O", "8j", 0.3026, 0.3026, 0.3264]]}}, "values": {"volume_Å3_per_atom": 12.39, "density_g_per_cm3": 5.93, "formation_energy_eV_per_atom": -1.367, "band_gap_eV": 0.0, "magnetic_order": "antiferromagnetic", "net_spin_moment_μB_per_formula_unit": 0.0, "largest_atomic_spin_moment_μB": 2.49}, "measured": ["Measured at an unlisted temperature: a = 4.650 Å and c = 9.276 Å (Reimers et al., Journal of Solid State Chemistry 83, 20, 1989; COD 1530639). The relaxed volume is 11.2% larger. In the measured cell, the relaxed fractional coordinates put every atom within 0.05 Å of its measured place."], "notes_on_the_results": {"notes": ["Relaxed CoSb₂O₆: space group P4_2/mnm, 18 atoms in the primitive cell, 12.39 Å³ per atom, 5.93 g/cm³", "Neighbours: Co has 6 O (2 at 2.08 and 4 at 2.11 Å) [CoO₆ octahedron, angles 78 to 102°]. Sb has 6 O (2 at 2.06, 2 at 2.07 and 2 at 2.09 Å) [SbO₆ octahedron, angles 78 to 101°]. O1 has 1 Co at 2.08 Å and 2 Sb at 2.09 Å. O2 has 2 Sb at 2.06 and 2.07 Å and 1 Co at 2.11 Å. The shortest Co–Sb distance is 3.22 Å and Sb–Sb 3.25 Å.", "Formation energy: −1.367 eV per atom, from ferromagnetic hcp Co (space group P6_3/mmc), rhombohedral Sb (space group R-3m) and O₂ molecules.", "Magnetism: antiferromagnetic, with no net moment. Spins are opposed in half of the Co–Co pairs at 4.80 Å and in half at 5.92 Å. The spins form (100) layers 2.4 Å apart, two up and two down. The moments within atomic spheres, whose radii are about 0.4 of each atom's shortest bond and so grow with it, are Co ±2.49, O1 ±0.04, O2 ±0.04 μB.", "This is the lowest state found from six collinear starts. On the structure relaxed from parallel spins, rougher runs with fewer k-points give the states these energies in meV per Co, by the share of Co–Co pairs that are opposed: this order (half at 4.80 Å and half at 5.92 Å), −13.4; parallel, 0; none at 4.80 Å and half at 5.92 Å, +3.9; all at 4.80 Å and half at 5.92 Å, +5.7. With the full k-points, and relaxed only where that promised a gain, this state lies 11.3 meV per Co below parallel spins. Relaxing this order promised next to no gain, so its structure is the one to which the parallel start relaxed. The list leaves out further states, from +7.9 up.", "Band gap (vdW-DF2): none, or under 0.05 eV, as the valence and conduction bands touch or nearly do. The density of states at the Fermi level, averaged over about 0.1 eV, is 0.20 per eV per atom."]}, "run_times": {"this_calculation": ["VASP, vdW-DF2 single point, 12 runs: from 52 s (18 atoms, 64 k-points, light settings) to 12 min (36 atoms, 108 k-points, spin-polarised) on 32 vCPUs, summing to 48 min.", "The learned potential PET-OMat, finite-difference Hessian to precondition DFT's relaxation, 2 runs (18 atoms): 11 to 15 s each on 4 vCPUs (AMD EPYC).", "VASP, vdW-DF2 relaxation, 2 runs (18 atoms, 100 k-points): 8.2 min (spin-polarised, 4 steps) and 8.3 min (5 steps) on 32 vCPUs (AMD EPYC).", "VASP, vdW-DF2 single point with band energies, 3 runs (36 atoms, 108 k-points, spin-polarised): from 35 min (bands at 32 k-points) to 50 min (bands at 92 k-points) on 32 vCPUs (Intel Xeon), summing to 2.1 h.", "Together these used 103 vCPU-hours."]}}